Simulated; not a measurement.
{"series": "A molecule breaks one of a surface atom's bonds (the etchant: H₂O; the surface: Ge(100)-(2×1), with one F on each dimer atom; the site: 1; the bond: to F; the atom's end groups: F; the atom's bonds to the solid: 3)", "what_changes": "the proton's relay", "about": "These values are gathered from the members' own records, and the series may have further members that aren't given here. A pair of members is compared in the methods that have both. The methods disagree on it if two put it in opposite orders, each by more than any stated margin, and it's otherwise too close to tell if one is within that margin. Signs are counted likewise. A percentage is null where the mean size is within the margin. Agreement between methods doesn't show that they're right.", "quantities": [{"quantity": "the barrier from the lowest earlier minimum on the surface to the saddle, in eV", "methods_and_checks": ["Plane-wave PAW DFT on slabs in VASP 6.6.1, with no zero-point terms. A learned potential proposed the structures, r²SCAN+rVV10 converged them, and any other method is a single point on those. Where 17 saddles from the same search were set against experiments, mostly for small molecules on silicon and metals, r²SCAN+rVV10's energy from the gas was off by 0.38 eV on average (70% of their mean size), and too low in 16. Against seven measured activation energies of eliminations from silanes, halodisilanes and germanes in the gas, r²SCAN+rVV10 with zero-point terms was off by 0.18 eV on average (8%), and missed our mark on the changes between like reactions (0.28 eV off, or about 100% of their mean size). On those molecules ωB97M-V (7%) and CCSD(T) (5%) met our marks. The highest step of one atom's removal didn't predict the measured activation energies of eight whole etches of Si and SiO₂, and missed our mark. Three of those, all by halogens or their atoms, had a stage for which no path to a stable product was found, and the other five were off by 0.8 eV on average (about 80%). These checks, and any counts of repeated searches, are from calculations in our DFT code, another code. The quickest 26 of 28 steps that were searched afresh in both codes had the same sort of outcome, though in one a search found only a part of the path. Their r²SCAN+rVV10 barriers and other energies differed by a mean 0.018 eV (under 2%), and by at most 0.05 eV but for two reaction energies (0.13 and 0.28 eV), whose searches probably found different products. The other 2 weren't compared. RPBE has no dispersion term, so can put a state that dispersion binds, as it does a large adsorbed molecule, far too high. The methods' agreement is therefore also counted without it. A value “on a cluster” is a hybrid's on the slab, corrected to the named method on a cluster that is cut from it, and so isn't independent of that hybrid's."], "members": [{"member": "H₂O", "r²SCAN+rVV10": 0.31, "CCSD(T) on a cluster": 0.5, "HSE06-D3(BJ)": 0.36, "rev-vdW-DF2": 0.22, "RPBE": 0.19, "ωB97M-V on a cluster": 0.44}, {"member": "none", "r²SCAN+rVV10": 0.68, "CCSD(T) on a cluster": 0.88, "HSE06-D3(BJ)": 0.74, "rev-vdW-DF2": 0.53, "RPBE": 0.71, "ωB97M-V on a cluster": 0.78}], "agreement": {"margin": 0.03, "all methods but CCSD(T) on a cluster and RPBE and ωB97M-V on a cluster": {"on_each_member's_sign": {"agree": 2, "disagree": 0}, "on_each_pair's_order": {"agree": 1, "disagree": 0}}, "all methods": {"on_each_member's_sign": {"agree": 2, "disagree": 0}, "on_each_pair's_order": {"agree": 1, "disagree": 0}}, "HSE06-D3(BJ) against r²SCAN+rVV10": {"on_each_member's_sign": {"agree": 2, "disagree": 0}, "on_each_pair's_order": {"agree": 1, "disagree": 0}, "mean_difference": 0.055, "mean_absolute_difference_as_percent_of_the_mean_size": 11.1, "mean_absolute_difference_in_changes_between_members_as_percent_of_their_mean_size": 2.7}, "rev-vdW-DF2 against r²SCAN+rVV10": {"on_each_member's_sign": {"agree": 2, "disagree": 0}, "on_each_pair's_order": {"agree": 1, "disagree": 0}, "mean_difference": -0.12, "mean_absolute_difference_as_percent_of_the_mean_size": 24.2, "mean_absolute_difference_in_changes_between_members_as_percent_of_their_mean_size": 16.2}, "CCSD(T) on a cluster against r²SCAN+rVV10": {"on_each_member's_sign": {"agree": 2, "disagree": 0}, "on_each_pair's_order": {"agree": 1, "disagree": 0}, "mean_difference": 0.195, "mean_absolute_difference_as_percent_of_the_mean_size": 39.4, "mean_absolute_difference_in_changes_between_members_as_percent_of_their_mean_size": 2.7}, "RPBE against r²SCAN+rVV10": {"on_each_member's_sign": {"agree": 2, "disagree": 0}, "on_each_pair's_order": {"agree": 1, "disagree": 0}, "mean_difference": -0.045, "mean_absolute_difference_as_percent_of_the_mean_size": 15.2, "mean_absolute_difference_in_changes_between_members_as_percent_of_their_mean_size": 40.5}, "ωB97M-V on a cluster against r²SCAN+rVV10": {"on_each_member's_sign": {"agree": 2, "disagree": 0}, "on_each_pair's_order": {"agree": 1, "disagree": 0}, "mean_difference": 0.115, "mean_absolute_difference_as_percent_of_the_mean_size": 23.2, "mean_absolute_difference_in_changes_between_members_as_percent_of_their_mean_size": 8.1}}}, {"quantity": "the largest rise on the whole way from the reactants to the products, any desorption included, in eV", "methods_and_checks": ["Plane-wave PAW DFT on slabs in VASP 6.6.1, with no zero-point terms. A learned potential proposed the structures, r²SCAN+rVV10 converged them, and any other method is a single point on those. Where 17 saddles from the same search were set against experiments, mostly for small molecules on silicon and metals, r²SCAN+rVV10's energy from the gas was off by 0.38 eV on average (70% of their mean size), and too low in 16. Against seven measured activation energies of eliminations from silanes, halodisilanes and germanes in the gas, r²SCAN+rVV10 with zero-point terms was off by 0.18 eV on average (8%), and missed our mark on the changes between like reactions (0.28 eV off, or about 100% of their mean size). On those molecules ωB97M-V (7%) and CCSD(T) (5%) met our marks. The highest step of one atom's removal didn't predict the measured activation energies of eight whole etches of Si and SiO₂, and missed our mark. Three of those, all by halogens or their atoms, had a stage for which no path to a stable product was found, and the other five were off by 0.8 eV on average (about 80%). These checks, and any counts of repeated searches, are from calculations in our DFT code, another code. The quickest 26 of 28 steps that were searched afresh in both codes had the same sort of outcome, though in one a search found only a part of the path. Their r²SCAN+rVV10 barriers and other energies differed by a mean 0.018 eV (under 2%), and by at most 0.05 eV but for two reaction energies (0.13 and 0.28 eV), whose searches probably found different products. The other 2 weren't compared. RPBE has no dispersion term, so can put a state that dispersion binds, as it does a large adsorbed molecule, far too high. The methods' agreement is therefore also counted without it. A value “on a cluster” is a hybrid's on the slab, corrected to the named method on a cluster that is cut from it, and so isn't independent of that hybrid's."], "members": [{"member": "H₂O", "note": "It includes the relay's own desorption.", "r²SCAN+rVV10": 1.71, "CCSD(T) on a cluster": 1.4, "HSE06-D3(BJ)": 1.46, "rev-vdW-DF2": 1.52, "RPBE": 0.57, "ωB97M-V on a cluster": 1.52}, {"member": "none", "r²SCAN+rVV10": 0.9, "CCSD(T) on a cluster": 0.88, "HSE06-D3(BJ)": 0.74, "rev-vdW-DF2": 0.77, "RPBE": 0.71, "ωB97M-V on a cluster": 0.82}], "agreement": {"margin": 0.03, "all methods but CCSD(T) on a cluster and RPBE and ωB97M-V on a cluster": {"on_each_member's_sign": {"agree": 2, "disagree": 0}, "on_each_pair's_order": {"agree": 1, "disagree": 0}}, "all methods": {"on_each_member's_sign": {"agree": 2, "disagree": 0}, "on_each_pair's_order": {"agree": 0, "disagree": 1}}, "HSE06-D3(BJ) against r²SCAN+rVV10": {"on_each_member's_sign": {"agree": 2, "disagree": 0}, "on_each_pair's_order": {"agree": 1, "disagree": 0}, "mean_difference": -0.205, "mean_absolute_difference_as_percent_of_the_mean_size": 15.7, "mean_absolute_difference_in_changes_between_members_as_percent_of_their_mean_size": 11.1}, "rev-vdW-DF2 against r²SCAN+rVV10": {"on_each_member's_sign": {"agree": 2, "disagree": 0}, "on_each_pair's_order": {"agree": 1, "disagree": 0}, "mean_difference": -0.16, "mean_absolute_difference_as_percent_of_the_mean_size": 12.3, "mean_absolute_difference_in_changes_between_members_as_percent_of_their_mean_size": 7.4}, "CCSD(T) on a cluster against r²SCAN+rVV10": {"on_each_member's_sign": {"agree": 2, "disagree": 0}, "on_each_pair's_order": {"agree": 1, "disagree": 0}, "mean_difference": -0.165, "mean_absolute_difference_as_percent_of_the_mean_size": 12.6, "mean_absolute_difference_in_changes_between_members_as_percent_of_their_mean_size": 35.8}, "RPBE against r²SCAN+rVV10": {"on_each_member's_sign": {"agree": 2, "disagree": 0}, "on_each_pair's_order": {"agree": 0, "disagree": 1}, "mean_difference": -0.665, "mean_absolute_difference_as_percent_of_the_mean_size": 51.0, "mean_absolute_difference_in_changes_between_members_as_percent_of_their_mean_size": 117.3}, "ωB97M-V on a cluster against r²SCAN+rVV10": {"on_each_member's_sign": {"agree": 2, "disagree": 0}, "on_each_pair's_order": {"agree": 1, "disagree": 0}, "mean_difference": -0.135, "mean_absolute_difference_as_percent_of_the_mean_size": 10.3, "mean_absolute_difference_in_changes_between_members_as_percent_of_their_mean_size": 13.6}}}, {"quantity": "the saddle's energy from the gas, in eV", "methods_and_checks": ["Plane-wave PAW DFT on slabs in VASP 6.6.1, with no zero-point terms. A learned potential proposed the structures, r²SCAN+rVV10 converged them, and any other method is a single point on those. Where 17 saddles from the same search were set against experiments, mostly for small molecules on silicon and metals, r²SCAN+rVV10's energy from the gas was off by 0.38 eV on average (70% of their mean size), and too low in 16. Against seven measured activation energies of eliminations from silanes, halodisilanes and germanes in the gas, r²SCAN+rVV10 with zero-point terms was off by 0.18 eV on average (8%), and missed our mark on the changes between like reactions (0.28 eV off, or about 100% of their mean size). On those molecules ωB97M-V (7%) and CCSD(T) (5%) met our marks. The highest step of one atom's removal didn't predict the measured activation energies of eight whole etches of Si and SiO₂, and missed our mark. Three of those, all by halogens or their atoms, had a stage for which no path to a stable product was found, and the other five were off by 0.8 eV on average (about 80%). These checks, and any counts of repeated searches, are from calculations in our DFT code, another code. The quickest 26 of 28 steps that were searched afresh in both codes had the same sort of outcome, though in one a search found only a part of the path. Their r²SCAN+rVV10 barriers and other energies differed by a mean 0.018 eV (under 2%), and by at most 0.05 eV but for two reaction energies (0.13 and 0.28 eV), whose searches probably found different products. The other 2 weren't compared. RPBE has no dispersion term, so can put a state that dispersion binds, as it does a large adsorbed molecule, far too high. The methods' agreement is therefore also counted without it. A value “on a cluster” is a hybrid's on the slab, corrected to the named method on a cluster that is cut from it, and so isn't independent of that hybrid's."], "members": [{"member": "H₂O", "r²SCAN+rVV10": -1.24, "CCSD(T) on a cluster": -0.79, "HSE06-D3(BJ)": -0.97, "rev-vdW-DF2": -1.15, "RPBE": -0.15, "ωB97M-V on a cluster": -0.92}, {"member": "none", "r²SCAN+rVV10": -0.08, "CCSD(T) on a cluster": 0.25, "HSE06-D3(BJ)": 0.11, "rev-vdW-DF2": -0.1, "RPBE": 0.53, "ωB97M-V on a cluster": 0.11}], "agreement": {"margin": 0.03, "all methods but CCSD(T) on a cluster and RPBE and ωB97M-V on a cluster": {"on_each_member's_sign": {"agree": 1, "disagree": 1}, "on_each_pair's_order": {"agree": 1, "disagree": 0}}, "all methods": {"on_each_member's_sign": {"agree": 1, "disagree": 1}, "on_each_pair's_order": {"agree": 1, "disagree": 0}}, "HSE06-D3(BJ) against r²SCAN+rVV10": {"on_each_member's_sign": {"agree": 1, "disagree": 1}, "on_each_pair's_order": {"agree": 1, "disagree": 0}, "mean_difference": 0.23, "mean_absolute_difference_as_percent_of_the_mean_size": 34.8, "mean_absolute_difference_in_changes_between_members_as_percent_of_their_mean_size": 6.9}, "rev-vdW-DF2 against r²SCAN+rVV10": {"on_each_member's_sign": {"agree": 2, "disagree": 0}, "on_each_pair's_order": {"agree": 1, "disagree": 0}, "mean_difference": 0.035, "mean_absolute_difference_as_percent_of_the_mean_size": 8.3, "mean_absolute_difference_in_changes_between_members_as_percent_of_their_mean_size": 9.5}, "CCSD(T) on a cluster against r²SCAN+rVV10": {"on_each_member's_sign": {"agree": 1, "disagree": 1}, "on_each_pair's_order": {"agree": 1, "disagree": 0}, "mean_difference": 0.39, "mean_absolute_difference_as_percent_of_the_mean_size": 59.1, "mean_absolute_difference_in_changes_between_members_as_percent_of_their_mean_size": 10.3}, "RPBE against r²SCAN+rVV10": {"on_each_member's_sign": {"agree": 1, "disagree": 1}, "on_each_pair's_order": {"agree": 1, "disagree": 0}, "mean_difference": 0.85, "mean_absolute_difference_as_percent_of_the_mean_size": 128.8, "mean_absolute_difference_in_changes_between_members_as_percent_of_their_mean_size": 41.4}, "ωB97M-V on a cluster against r²SCAN+rVV10": {"on_each_member's_sign": {"agree": 1, "disagree": 1}, "on_each_pair's_order": {"agree": 1, "disagree": 0}, "mean_difference": 0.255, "mean_absolute_difference_as_percent_of_the_mean_size": 38.6, "mean_absolute_difference_in_changes_between_members_as_percent_of_their_mean_size": 11.2}}}, {"quantity": "the adsorption energy, in eV", "methods_and_checks": ["Plane-wave PAW DFT on slabs in VASP 6.6.1, with no zero-point terms. A learned potential proposed the structures, r²SCAN+rVV10 converged them, and any other method is a single point on those. Where 17 saddles from the same search were set against experiments, mostly for small molecules on silicon and metals, r²SCAN+rVV10's energy from the gas was off by 0.38 eV on average (70% of their mean size), and too low in 16. Against seven measured activation energies of eliminations from silanes, halodisilanes and germanes in the gas, r²SCAN+rVV10 with zero-point terms was off by 0.18 eV on average (8%), and missed our mark on the changes between like reactions (0.28 eV off, or about 100% of their mean size). On those molecules ωB97M-V (7%) and CCSD(T) (5%) met our marks. The highest step of one atom's removal didn't predict the measured activation energies of eight whole etches of Si and SiO₂, and missed our mark. Three of those, all by halogens or their atoms, had a stage for which no path to a stable product was found, and the other five were off by 0.8 eV on average (about 80%). These checks, and any counts of repeated searches, are from calculations in our DFT code, another code. The quickest 26 of 28 steps that were searched afresh in both codes had the same sort of outcome, though in one a search found only a part of the path. Their r²SCAN+rVV10 barriers and other energies differed by a mean 0.018 eV (under 2%), and by at most 0.05 eV but for two reaction energies (0.13 and 0.28 eV), whose searches probably found different products. The other 2 weren't compared. RPBE has no dispersion term, so can put a state that dispersion binds, as it does a large adsorbed molecule, far too high. The methods' agreement is therefore also counted without it. A value “on a cluster” is a hybrid's on the slab, corrected to the named method on a cluster that is cut from it, and so isn't independent of that hybrid's."], "members": [{"member": "H₂O", "r²SCAN+rVV10": -1.55, "CCSD(T) on a cluster": -1.29, "HSE06-D3(BJ)": -1.33, "rev-vdW-DF2": -1.37, "RPBE": -0.34, "ωB97M-V on a cluster": -1.36}, {"member": "none", "r²SCAN+rVV10": -0.76, "CCSD(T) on a cluster": -0.63, "HSE06-D3(BJ)": -0.63, "rev-vdW-DF2": -0.63, "RPBE": -0.17, "ωB97M-V on a cluster": -0.67}], "agreement": {"margin": 0.03, "all methods but CCSD(T) on a cluster and RPBE and ωB97M-V on a cluster": {"on_each_member's_sign": {"agree": 2, "disagree": 0}, "on_each_pair's_order": {"agree": 1, "disagree": 0}}, "all methods": {"on_each_member's_sign": {"agree": 2, "disagree": 0}, "on_each_pair's_order": {"agree": 1, "disagree": 0}}, "HSE06-D3(BJ) against r²SCAN+rVV10": {"on_each_member's_sign": {"agree": 2, "disagree": 0}, "on_each_pair's_order": {"agree": 1, "disagree": 0}, "mean_difference": 0.175, "mean_absolute_difference_as_percent_of_the_mean_size": 15.2, "mean_absolute_difference_in_changes_between_members_as_percent_of_their_mean_size": 11.4}, "rev-vdW-DF2 against r²SCAN+rVV10": {"on_each_member's_sign": {"agree": 2, "disagree": 0}, "on_each_pair's_order": {"agree": 1, "disagree": 0}, "mean_difference": 0.155, "mean_absolute_difference_as_percent_of_the_mean_size": 13.4, "mean_absolute_difference_in_changes_between_members_as_percent_of_their_mean_size": 6.3}, "CCSD(T) on a cluster against r²SCAN+rVV10": {"on_each_member's_sign": {"agree": 2, "disagree": 0}, "on_each_pair's_order": {"agree": 1, "disagree": 0}, "mean_difference": 0.195, "mean_absolute_difference_as_percent_of_the_mean_size": 16.9, "mean_absolute_difference_in_changes_between_members_as_percent_of_their_mean_size": 16.5}, "RPBE against r²SCAN+rVV10": {"on_each_member's_sign": {"agree": 2, "disagree": 0}, "on_each_pair's_order": {"agree": 1, "disagree": 0}, "mean_difference": 0.9, "mean_absolute_difference_as_percent_of_the_mean_size": 77.9, "mean_absolute_difference_in_changes_between_members_as_percent_of_their_mean_size": 78.5}, "ωB97M-V on a cluster against r²SCAN+rVV10": {"on_each_member's_sign": {"agree": 2, "disagree": 0}, "on_each_pair's_order": {"agree": 1, "disagree": 0}, "mean_difference": 0.14, "mean_absolute_difference_as_percent_of_the_mean_size": 12.1, "mean_absolute_difference_in_changes_between_members_as_percent_of_their_mean_size": 12.7}}}, {"quantity": "the reaction energy, in eV", "methods_and_checks": ["Plane-wave PAW DFT on slabs in VASP 6.6.1, with no zero-point terms. A learned potential proposed the structures, r²SCAN+rVV10 converged them, and any other method is a single point on those. Where 17 saddles from the same search were set against experiments, mostly for small molecules on silicon and metals, r²SCAN+rVV10's energy from the gas was off by 0.38 eV on average (70% of their mean size), and too low in 16. Against seven measured activation energies of eliminations from silanes, halodisilanes and germanes in the gas, r²SCAN+rVV10 with zero-point terms was off by 0.18 eV on average (8%), and missed our mark on the changes between like reactions (0.28 eV off, or about 100% of their mean size). On those molecules ωB97M-V (7%) and CCSD(T) (5%) met our marks. The highest step of one atom's removal didn't predict the measured activation energies of eight whole etches of Si and SiO₂, and missed our mark. Three of those, all by halogens or their atoms, had a stage for which no path to a stable product was found, and the other five were off by 0.8 eV on average (about 80%). These checks, and any counts of repeated searches, are from calculations in our DFT code, another code. The quickest 26 of 28 steps that were searched afresh in both codes had the same sort of outcome, though in one a search found only a part of the path. Their r²SCAN+rVV10 barriers and other energies differed by a mean 0.018 eV (under 2%), and by at most 0.05 eV but for two reaction energies (0.13 and 0.28 eV), whose searches probably found different products. The other 2 weren't compared. RPBE has no dispersion term, so can put a state that dispersion binds, as it does a large adsorbed molecule, far too high. The methods' agreement is therefore also counted without it. A value “on a cluster” is a hybrid's on the slab, corrected to the named method on a cluster that is cut from it, and so isn't independent of that hybrid's. A relay comes back unchanged, so it can't change this energy. Any differences here only show which forms of the surface and the product each case's search found."], "members": [{"member": "H₂O", "r²SCAN+rVV10": 0.16, "CCSD(T) on a cluster": 0.11, "HSE06-D3(BJ)": 0.13, "rev-vdW-DF2": 0.15, "RPBE": 0.21, "ωB97M-V on a cluster": 0.16}, {"member": "none", "r²SCAN+rVV10": 0.15, "CCSD(T) on a cluster": 0.09, "HSE06-D3(BJ)": 0.11, "rev-vdW-DF2": 0.13, "RPBE": 0.2, "ωB97M-V on a cluster": 0.15}], "agreement": {"margin": 0.03, "all methods but CCSD(T) on a cluster and RPBE and ωB97M-V on a cluster": {"on_each_member's_sign": {"agree": 2, "disagree": 0}, "on_each_pair's_order": {"agree": 0, "disagree": 0, "too_close_to_tell": 1}}, "all methods": {"on_each_member's_sign": {"agree": 2, "disagree": 0}, "on_each_pair's_order": {"agree": 0, "disagree": 0, "too_close_to_tell": 1}}, "HSE06-D3(BJ) against r²SCAN+rVV10": {"on_each_member's_sign": {"agree": 2, "disagree": 0}, "on_each_pair's_order": {"agree": 0, "disagree": 0, "too_close_to_tell": 1}, "mean_difference": -0.035, "mean_absolute_difference_as_percent_of_the_mean_size": 22.6, "mean_absolute_difference_in_changes_between_members_as_percent_of_their_mean_size": null}, "rev-vdW-DF2 against r²SCAN+rVV10": {"on_each_member's_sign": {"agree": 2, "disagree": 0}, "on_each_pair's_order": {"agree": 0, "disagree": 0, "too_close_to_tell": 1}, "mean_difference": -0.015, "mean_absolute_difference_as_percent_of_the_mean_size": 9.7, "mean_absolute_difference_in_changes_between_members_as_percent_of_their_mean_size": null}, "CCSD(T) on a cluster against r²SCAN+rVV10": {"on_each_member's_sign": {"agree": 2, "disagree": 0}, "on_each_pair's_order": {"agree": 0, "disagree": 0, "too_close_to_tell": 1}, "mean_difference": -0.055, "mean_absolute_difference_as_percent_of_the_mean_size": 35.5, "mean_absolute_difference_in_changes_between_members_as_percent_of_their_mean_size": null}, "RPBE against r²SCAN+rVV10": {"on_each_member's_sign": {"agree": 2, "disagree": 0}, "on_each_pair's_order": {"agree": 0, "disagree": 0, "too_close_to_tell": 1}, "mean_difference": 0.05, "mean_absolute_difference_as_percent_of_the_mean_size": 32.3, "mean_absolute_difference_in_changes_between_members_as_percent_of_their_mean_size": null}, "ωB97M-V on a cluster against r²SCAN+rVV10": {"on_each_member's_sign": {"agree": 2, "disagree": 0}, "on_each_pair's_order": {"agree": 0, "disagree": 0, "too_close_to_tell": 1}, "mean_difference": 0.0, "mean_absolute_difference_as_percent_of_the_mean_size": 0.0, "mean_absolute_difference_in_changes_between_members_as_percent_of_their_mean_size": null}}}]}